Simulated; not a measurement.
{"material": "amorphous SiO₂/largely crystalline HfO₂ with an oxide layer of 50% Ta and 50% V", "family": "dipole layers between amorphous silica and largely crystalline hafnia", "design": {"dopant": "Ta", "codopant": "V", "share": 50}, "added_cations_1e14_per_cm2": {"Ta": 3.63, "V": 3.63}, "method": "Learned potentials made this structure. NEP89 quenched the two films, and PET-MAD relaxed them, and then, with every mass set to 25 u, melted the middle of the stack at 5000 K, held it at 3200 K for 4.5 ps, cooled it to 1400 K in 9 ps and then to 100 K, and relaxed it. r²SCAN at 500 eV (PAW, Γ point, dipole correction) then relaxed it for up to 12 steps, towards 0.12 eV/Å. Atoms tagged 0 stayed where the potentials put them, and those tagged 2 moved as one body. The undoped stacks' and crystalline oxides' values were calculated beforehand in the DFT code, with the same PAW files. A threshold shift is the vacuum step of a blank, which is the same stack with a layer of HfO₂, less this stack's.", "check_against_measurements": "This method missed its check: for six elements, differences between mean shifts were 0.32 V off, where 0.25 was allowed and predicting no change gives 0.44. That supports a large change's direction, and not its size. The other quantities are unchecked. No measured shift was compared for V.", "limits": "There is no silicon channel, gate metal or fixed charge, and the layer was put at the interface by hand. The potentials have no explicit long-range electrostatics. PET-MAD's energies favour large dipoles more than r²SCAN's do, so it probably exaggerates differences between layers. The slab's free faces can set its gap. The melt's height is fixed by an assumed volume for each oxide, which the added thickness mostly repeats.", "note": "This is one small glass. Its step scatters from glass to glass by 0.6 to 1.2 V, depending on the layer, so only the mean of many is a prediction. A state's shares are as the DFT code divides it among the atoms, and another division would give other shares.", "zero_of_the_shifts": "The blank only adds HfO₂ to HfO₂, which should shift nothing, yet its vacuum step lies 0.26 ± 0.05 V from that of the stack with no layer, for an unknown cause. So the zero of these shifts is unsure by about that much, and those from the blank were mostly more negative than the measured ones.", "threshold_shift_of_all_cells_V": {"mean": -0.324, "standard_error": 0.056, "cells": 124, "mean_from_the_stack_with_no_layer": -0.07}, "r2SCAN": {"vacuum_step_hafnia_less_silica_eV": -1.227, "slab_gap_eV": 2.242, "highest_filled_state_shares": {"O": 0.94, "Si": 0.0, "Hf": 0.06, "Ta": 0.0, "V": 0.0}, "lowest_empty_state_shares": {"O": 0.25, "Si": 0.0, "Hf": 0.01, "Ta": 0.03, "V": 0.71}, "threshold_shift_V": -0.063, "largest_force_left_eV_per_angstrom": 0.082, "dopants": {"Ta": {"effective_coordination_number": 4.85, "oxygen_bond_angstrom": 1.937, "share_of_its_oxygens_on_Si": 0.24, "share_of_its_oxygens_on_Hf": 0.57}, "V": {"effective_coordination_number": 3.98, "oxygen_bond_angstrom": 1.72, "share_of_its_oxygens_on_Si": 0.13, "share_of_its_oxygens_on_Hf": 0.47}}, "Si_O_Si_bridges": 45, "oxygens_on_one_Si": 7, "O_O_bonds": 0}, "structure_from_the_learned_potentials": {"cell_angstrom": [10.5, 10.5, 30.0], "elements": "O O O Si O Si Si Si Si O O O Si O O Si O O Si O Si O O Si O Si O Si O Si O O O O O Si O O Si O Si O O O O O O Si O O O O O O O Si O Si Si Si Si O Si O O O O O Si O O O O Hf O Hf Hf O O O O O O O O O Hf Hf O O O Hf O Hf O O O O Hf O Hf O O O Hf O Hf Hf O O O O Hf Hf Hf O Hf Hf O Hf O O O Hf Hf Hf O O O Hf O Hf O O O O O O O O Hf O O O O O O O O Ta V O O O O V O O V Ta O O O O Ta O Ta O O O V O", "tags": "1010011110010111110000110000100011111101010100100001000111101011010101002212212212222111212111222221221121112122122111121111221212211121211112221111111111111111111111111111", "positions_angstrom": [[2.648, 5.164, 10.501], [8.64, 5.703, 7.645], [1.788, 9.687, 9.176], [5.654, 4.928, 6.835], [6.681, 10.021, 8.945], [6.24, 1.068, 9.219], [2.613, 2.784, 13.694], [5.449, 3.516, 12.984], [1.528, 4.769, 9.391], [6.353, 4.644, 8.282], [8.553, 8.902, 7.527], [1.89, 2.218, 12.351], [1.719, 0.686, 8.626], [8.328, 0.668, 12.083], [9.492, 6.044, 11.578], [9.393, 10.123, 11.465], [5.071, 0.952, 10.36], [0.362, 0.141, 11.798], [2.967, 1.622, 6.057], [2.766, 3.223, 5.746], [8.082, 9.222, 9.024], [2.188, 3.916, 8.115], [7.956, 7.827, 9.943], [1.666, 0.981, 11.424], [8.873, 7.211, 5.498], [7.969, 4.474, 8.492], [9.904, 9.843, 5.486], [2.728, 4.519, 6.7], [6.471, 4.472, 13.835], [0.227, 0.651, 6.027], [0.451, 7.987, 6.868], [4.494, 1.259, 5.564], [8.951, 3.233, 11.895], [9.183, 10.083, 9.85], [8.184, 4.632, 10.027], [2.805, 8.467, 9.403], [1.594, 1.606, 9.927], [7.169, 6.903, 12.372], [8.563, 2.838, 6.104], [2.945, 10.451, 11.577], [8.208, 5.837, 6.074], [7.379, 1.953, 9.986], [2.876, 1.287, 7.651], [4.854, 9.125, 12.096], [8.455, 3.114, 7.718], [5.592, 3.574, 5.97], [4.278, 2.864, 13.863], [9.53, 8.482, 6.314], [0.432, 0.506, 7.643], [6.58, 5.996, 6.027], [1.726, 0.815, 5.365], [2.491, 7.916, 10.894], [4.114, 5.325, 6.961], [0.811, 6.047, 8.654], [7.326, 1.817, 5.689], [8.448, 7.325, 11.435], [1.341, 8.681, 13.4], [4.409, 10.081, 10.865], [3.293, 5.114, 12.001], [1.43, 6.865, 7.402], [7.788, 2.108, 11.58], [1.761, 5.754, 6.251], [9.454, 4.511, 11.007], [0.301, 4.093, 10.223], [8.563, 4.352, 5.418], [4.763, 4.423, 11.821], [5.712, 1.647, 7.802], [4.267, 9.156, 9.536], [5.797, 2.002, 6.232], [9.176, 8.635, 12.084], [2.737, 7.598, 8.032], [9.898, 2.016, 5.723], [8.226, 3.082, 22.822], [9.7, 10.081, 24.206], [2.772, 4.272, 17.069], [9.701, 3.081, 24.206], [1.862, 8.331, 23.103], [1.972, 10.081, 19.191], [0.495, 4.829, 24.574], [2.975, 6.581, 22.819], [3.965, 3.319, 19.482], [5.696, 6.583, 22.625], [8.554, 1.332, 24.635], [3.303, 4.831, 24.633], [8.224, 6.584, 22.823], [9.795, 9.9, 18.28], [9.313, 6.133, 16.642], [5.832, 10.187, 20.477], [0.495, 8.332, 24.577], [3.847, 6.08, 20.224], [5.695, 10.081, 22.625], [0.326, 10.12, 20.4], [4.378, 1.158, 20.755], [7.827, 4.839, 19.125], [0.449, 3.08, 22.618], [5.744, 1.331, 24.582], [2.978, 3.081, 22.818], [8.555, 8.333, 24.635], [4.449, 3.08, 24.209], [1.606, 8.187, 20.908], [7.113, 1.332, 23.11], [3.302, 1.332, 24.632], [1.526, 4.824, 20.855], [9.436, 4.514, 20.371], [7.114, 4.832, 23.108], [3.676, 8.725, 14.661], [5.588, 6.819, 20.596], [2.992, 1.434, 19.318], [0.446, 10.08, 22.619], [1.565, 2.994, 14.937], [0.447, 6.582, 22.62], [8.556, 4.834, 24.634], [2.863, 8.159, 19.079], [7.111, 8.333, 23.112], [1.864, 4.83, 23.103], [1.701, 1.399, 20.972], [0.257, 6.502, 20.427], [0.197, 2.963, 20.547], [9.603, 8.396, 20.357], [4.446, 10.081, 24.209], [2.681, 1.436, 17.141], [5.125, 0.528, 15.956], [0.057, 4.544, 16.817], [2.808, 4.943, 18.981], [1.863, 1.332, 23.102], [9.7, 6.582, 24.206], [4.511, 8.596, 20.11], [5.744, 4.831, 24.579], [6.892, 6.771, 19.051], [4.447, 6.58, 24.209], [5.699, 3.08, 22.624], [4.516, 7.688, 16.278], [6.897, 3.128, 19.012], [6.539, 4.887, 20.904], [3.302, 8.331, 24.631], [8.506, 7.993, 17.101], [0.495, 1.332, 24.574], [6.035, 8.825, 16.885], [6.913, 1.319, 21.046], [9.735, 1.269, 20.332], [5.686, 2.883, 20.505], [2.974, 10.082, 22.819], [8.223, 10.082, 22.822], [5.743, 8.331, 24.584], [5.808, 6.842, 14.916], [1.402, 2.981, 18.871], [0.301, 7.317, 15.568], [2.814, 1.016, 14.328], [3.435, 9.093, 17.285], [8.261, 8.22, 18.912], [6.124, 10.487, 17.25], [2.436, 4.385, 13.122], [5.068, 0.521, 18.532], [3.582, 6.574, 12.745], [9.508, 9.83, 15.219], [9.412, 0.21, 16.811], [6.44, 2.397, 12.396], [10.331, 1.592, 16.785], [6.98, 6.124, 13.956], [3.148, 8.368, 12.728], [1.493, 6.6, 18.858], [3.835, 6.617, 17.766], [7.85, 4.992, 17.166], [9.408, 6.421, 18.807], [3.187, 0.128, 15.856], [7.168, 9.772, 18.946], [1.312, 3.194, 16.757], [1.415, 9.705, 15.949], [7.739, 0.701, 16.879], [6.905, 8.399, 21.058], [0.444, 8.827, 14.909], [8.449, 6.169, 14.715]]}, "structure_after_r2SCAN": {"cell_angstrom": [10.5, 10.5, 30.0], "elements": "O O O Si O Si Si Si Si O O O Si O O Si O O Si O Si O O Si O Si O Si O Si O O O O O Si O O Si O Si O O O O O O Si O O O O O O O Si O Si Si Si Si O Si O O O O O Si O O O O Hf O Hf Hf O O O O O O O O O Hf Hf O O O Hf O Hf O O O O Hf O Hf O O O Hf O Hf Hf O O O O Hf Hf Hf O Hf Hf O Hf O O O Hf Hf Hf O O O Hf O Hf O O O O O O O O Hf O O O O O O O O Ta V O O O O V O O V Ta O O O O Ta O Ta O O O V O", "tags": "1010011110010111110000110000100011111101010100100001000111101011010101002212212212222111212111222221221121112122122111121111221212211121211112221111111111111111111111111111", "positions_angstrom": [[2.697, 5.183, 10.465], [8.64, 5.703, 7.645], [1.776, 9.686, 9.178], [5.654, 4.928, 6.835], [6.681, 10.021, 8.945], [6.265, 1.081, 9.21], [2.704, 2.809, 13.673], [5.526, 3.547, 12.949], [1.551, 4.778, 9.387], [6.353, 4.644, 8.282], [8.553, 8.902, 7.527], [1.938, 2.222, 12.359], [1.719, 0.686, 8.626], [8.346, 0.648, 12.073], [9.537, 6.042, 11.542], [9.425, 10.121, 11.448], [5.09, 0.998, 10.341], [0.383, 0.166, 11.788], [2.967, 1.622, 6.057], [2.766, 3.223, 5.746], [8.082, 9.222, 9.024], [2.188, 3.916, 8.115], [7.982, 7.822, 9.928], [1.695, 0.996, 11.422], [8.873, 7.211, 5.498], [7.969, 4.474, 8.492], [9.904, 9.843, 5.486], [2.728, 4.519, 6.7], [6.567, 4.5, 13.783], [0.227, 0.651, 6.027], [0.451, 7.987, 6.868], [4.494, 1.259, 5.564], [8.995, 3.213, 11.87], [9.195, 10.081, 9.838], [8.214, 4.622, 10.022], [2.82, 8.486, 9.386], [1.608, 1.612, 9.923], [7.224, 6.908, 12.339], [8.563, 2.838, 6.104], [2.978, 10.468, 11.553], [8.208, 5.837, 6.074], [7.422, 1.944, 9.969], [2.876, 1.287, 7.651], [4.925, 9.161, 12.018], [8.455, 3.114, 7.718], [5.592, 3.574, 5.97], [4.363, 2.931, 13.855], [9.53, 8.482, 6.314], [0.432, 0.506, 7.643], [6.58, 5.996, 6.027], [1.726, 0.815, 5.365], [2.566, 7.927, 10.88], [4.114, 5.325, 6.961], [0.811, 6.047, 8.654], [7.326, 1.817, 5.689], [8.506, 7.328, 11.405], [1.46, 8.73, 13.37], [4.427, 10.123, 10.814], [3.37, 5.128, 11.951], [1.43, 6.865, 7.402], [7.828, 2.093, 11.564], [1.761, 5.754, 6.251], [9.489, 4.501, 10.996], [0.34, 4.089, 10.223], [8.563, 4.352, 5.418], [4.835, 4.425, 11.765], [5.712, 1.647, 7.802], [4.26, 9.224, 9.471], [5.797, 2.002, 6.232], [9.237, 8.628, 12.06], [2.737, 7.598, 8.032], [9.898, 2.016, 5.723], [8.456, 3.174, 22.769], [9.93, 10.173, 24.154], [2.936, 4.357, 17.007], [9.932, 3.173, 24.154], [2.092, 8.423, 23.05], [2.205, 10.17, 19.156], [0.726, 4.921, 24.521], [3.206, 6.673, 22.766], [4.197, 3.426, 19.422], [5.926, 6.675, 22.572], [8.784, 1.424, 24.582], [3.533, 4.923, 24.58], [8.454, 6.676, 22.77], [9.974, 9.975, 18.223], [9.473, 6.196, 16.576], [6.065, 10.288, 20.415], [0.725, 8.424, 24.524], [4.037, 6.269, 20.131], [5.925, 10.173, 22.573], [0.569, 10.2, 20.362], [4.603, 1.254, 20.693], [8.037, 4.942, 19.087], [0.679, 3.172, 22.566], [5.974, 1.423, 24.529], [3.208, 3.173, 22.765], [8.785, 8.425, 24.582], [4.679, 3.172, 24.156], [1.839, 8.275, 20.861], [7.343, 1.424, 23.058], [3.532, 1.424, 24.579], [1.768, 4.91, 20.798], [9.672, 4.608, 20.328], [7.344, 4.924, 23.056], [3.814, 8.762, 14.607], [5.81, 6.937, 20.548], [3.218, 1.528, 19.272], [0.676, 10.172, 22.567], [1.677, 3.03, 14.924], [0.677, 6.674, 22.567], [8.786, 4.926, 24.581], [3.094, 8.227, 19.049], [7.341, 8.425, 23.059], [2.095, 4.922, 23.05], [1.933, 1.496, 20.927], [0.474, 6.575, 20.37], [0.419, 3.04, 20.506], [9.846, 8.478, 20.289], [4.676, 10.173, 24.157], [2.877, 1.514, 17.09], [5.288, 0.57, 15.883], [0.197, 4.601, 16.824], [3.038, 5.042, 18.925], [2.094, 1.424, 23.05], [9.93, 6.674, 24.153], [4.748, 8.715, 20.052], [5.974, 4.922, 24.526], [7.099, 6.872, 19.002], [4.677, 6.672, 24.156], [5.929, 3.172, 22.572], [4.689, 7.753, 16.224], [7.162, 3.203, 18.984], [6.745, 4.988, 20.841], [3.532, 8.423, 24.578], [8.702, 8.059, 17.036], [0.725, 1.424, 24.521], [6.225, 8.889, 16.812], [7.141, 1.408, 20.991], [9.973, 1.344, 20.283], [5.918, 2.974, 20.448], [3.204, 10.174, 22.766], [8.454, 10.174, 22.77], [5.973, 8.423, 24.531], [5.983, 6.893, 14.882], [1.617, 3.047, 18.829], [0.481, 7.354, 15.532], [2.946, 1.053, 14.288], [3.648, 9.168, 17.242], [8.493, 8.306, 18.846], [6.319, 10.553, 17.178], [2.512, 4.399, 13.067], [5.291, 0.639, 18.466], [3.688, 6.578, 12.7], [9.687, 9.886, 15.175], [9.596, 0.286, 16.758], [6.484, 2.401, 12.372], [10.514, 1.66, 16.753], [7.118, 6.134, 13.921], [3.267, 8.376, 12.702], [1.695, 6.685, 18.806], [4.03, 6.671, 17.694], [7.989, 5.115, 17.126], [9.612, 6.5, 18.753], [3.358, 0.199, 15.828], [7.352, 9.829, 18.855], [1.472, 3.276, 16.745], [1.592, 9.745, 15.945], [7.92, 0.778, 16.803], [7.14, 8.496, 21.003], [0.619, 8.877, 14.894], [8.614, 6.178, 14.635]]}, "run_times": ["melt and quench of 2 cells with the learned potential PET-MAD, 64 runs (172 atoms): 1,992 to 7,139 s each on 4 vCPUs (AMD EPYC, Intel Xeon).", "r²SCAN relaxation, 128 runs (172 atoms): 123 to 1,000 s each on 16 vCPUs (AMD EPYC, Intel Xeon).", "HSE06 single point, 4 runs (172 atoms): 624 to 1,039 s each on 16 vCPUs (AMD EPYC, Intel Xeon)."]}